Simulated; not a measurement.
{"formula": "K2Co2PdO6", "space_group": "C2/m", "property": "electric field gradients and quadrupole couplings", "method": {"name": "r²SCAN+U (U = 2.3 eV on Co)", "program": "dft", "known_error": "In our tests on 74 crystals, none a known magnet or with a U, 83 quadrupole couplings lay typically 10% from the measured ones, but small ones can be far off, and in four salts with nearly degenerate d orbitals Fe's Mössbauer splittings were mostly 1.6 to 3 times too large."}, "notes": ["The gradients are for atoms at rest. Vzz is the tensor's principal value of largest size. A coupling is the size of eQVzz/h, for the isotope's tabulated quadrupole moment Q (Stone, IAEA, INDC(NDS)-0833, 2021). A site's number counts its element's sites in the structure's order.", "The remaining notes are on the crystal's structure and ground state.", "In a compound of low-spin Fe, Co or Ni without moments, the gap in r²SCAN+U can be too wide as well as too narrow."], "caution": "Some of these results are doubtful; see the notes after them.", "structure": {"cell": {"a": 5.079, "b": 8.812, "c": 6.277, "beta": 105.48}, "sites": [["K", "4g", 0, 0.1662, 0], ["Co", "4h", 0, 0.3338, 0.5], ["Pd", "2c", 0, 0, 0.5], ["O", "4i", 0.2908, 0, 0.3363], ["O", "8j", 0.2256, 0.1719, 0.6625]], "relaxed_in": "r²SCAN+U (U = 2.3 eV on Co)", "starting_structure": "a guess, made by putting other elements into another crystal's structure, and relaxing or resizing it with learned potentials"}, "values": {"sites": {"K": {"Vzz_1e21_V_per_m2": -5.79, "asymmetry": 0.04, "isotope": "39K", "quadrupole_coupling_size_MHz": 8.44, "highest_NQR_line_MHz": 4.22}, "Co": {"Vzz_1e21_V_per_m2": -0.86, "asymmetry": 0.12, "Vzz_axis": "at 58° to its shortest bond (to O)", "isotope": "59Co", "quadrupole_coupling_size_MHz": 8.7, "highest_NQR_line_MHz": 1.86}, "Pd": {"Vzz_1e21_V_per_m2": null}, "O1": {"Vzz_1e21_V_per_m2": 6.13, "asymmetry": 0.85, "isotope": "17O", "quadrupole_coupling_size_MHz": 3.8, "highest_NQR_line_MHz": 1.03}, "O2": {"Vzz_1e21_V_per_m2": 5.84, "asymmetry": 0.94, "isotope": "17O", "quadrupole_coupling_size_MHz": 3.61, "highest_NQR_line_MHz": 0.964}}}, "ground_state": {"method": "r²SCAN+U", "program": "dft", "energy_above_hull_meV_per_atom": 0, "magnetic_order": "none"}, "notes_on_the_results": {"notes": ["In 10²¹ V/m², Vzz comes out as +0.23 (asymmetry 0.37) at Pd. That isn't given as a value, since it's what is left of large parts that cancel, on which our codes have disagreed.", "By Löwdin's projections, Co's d orbitals hold 7.27 electrons, and dxy + dx²−y² − (dxz + dyz)/2 − dz² is −0.14, with z along the axis of Vzz. These counts move charge from anions to cations, so they compare only between sites with like neighbours, and to about 0.03 electron. A positive imbalance makes Vzz more positive, but uneven p orbitals, which aren't counted, often outweigh it.", "Where the asymmetry is near 1, Vzz's sign and axis say little."]}, "run_times": {"this_property": ["r²SCAN+U single point with electric field gradients (11 atoms, 320 k-points): 22 s on 4 vCPUs (AMD EPYC).", "r²SCAN+U single point (11 atoms, 320 k-points): 27 s on 4 vCPUs (AMD EPYC).", "Together these used 3.3 vCPU-minutes."]}}